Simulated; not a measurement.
{"formula": "Li2PaSe3", "space_group": "Immm", "property": "effective masses", "method": {"name": "r²SCAN+rVV10 without spin–orbit coupling or phonons, as the bare bands' conductivity masses, averaged over each edge's carriers at 300 K", "program": "The DFT code and BoltzTraP2 26.3.1"}, "notes": ["A carrier's mass is the harmonic mean over directions.", "The distance to the next band is the least at one k-point, among the states within 0.1 eV of the edge.", "The masses are averaged over magnetic domains.", "The moments are held in their order, which a real crystal may have lost at 300 K. Another order, even of nearly the same energy, can halve or double a heavy mass.", "Values are capped at 50 mₑ. A heavier mass is only rough, and the interpolation's noise can make it far too light.", "In reality an actinide's 5f bands are much changed by spin–orbit coupling and by correlation, which are left out, so the figures for any edge that is made of them are only a rough guide.", "The remaining notes are on the crystal's structure and ground state.", "Few compounds of Pa have been made, so a missing competing phase is likelier than usual.", "A partly filled 5f shell has several states in r²SCAN, and a calculation can end in one that is up to 0.1 eV per atom above the lowest, with another gap and another ranking of the magnetic orders.", "r²SCAN puts the filled 5f levels of protactinium too high and the empty ones too low, so the real gap may be much wider than r²SCAN's.", "With spin–orbit coupling a gap in r²SCAN+rVV10 is usually too narrow, so it needn't be nearer the real one than the gap without.", "r²SCAN+rVV10 can choose the wrong magnetic order, or give one to a crystal that really has none."], "caution": "Some of these results are doubtful; see the notes after them.", "structure": {"cell": {"a": 4.101, "b": 5.675, "c": 11.802}, "sites": [["Li", "4i", 0, 0, 0.3388], ["Pa", "2a", 0, 0, 0], ["Se", "2d", 0.5, 0, 0.5], ["Se", "4j", 0.5, 0, 0.1678]], "relaxed_in": "r²SCAN+rVV10", "starting_structure": "a calculated one, made by putting other elements into a structure from the Materials Project or the Crystallography Open Database and relaxing it with the learned potential PET-OMat"}, "values": {"electron_mass_mₑ": 3.1, "electron_masses_by_direction_mₑ": {"along c": 1.9, "along a": 3.0, "along b": 8.1}, "electron_density_of_states_mass_mₑ": 5.1, "effective_density_of_conduction_states_at_300_K_per_cm3": 2.9e+20, "distance_to_the_next_conduction_band_of_its_spin_eV": 0.1, "hole_mass_mₑ": "over 50", "hole_masses_by_direction_mₑ": {"along c": "over 50", "along b": "over 50", "along a": "over 50"}, "hole_density_of_states_mass_mₑ": 28, "effective_density_of_valence_states_at_300_K_per_cm3": 3.6e+21, "distance_to_the_next_valence_band_of_its_spin_eV": 1.51}, "ground_state": {"method": "r²SCAN+rVV10", "program": "dft", "energy_above_hull_meV_per_atom": 0, "magnetic_order": "antiferromagnetic"}, "notes_on_the_results": {"notes": ["Holes: 65 mₑ along c, 140 along b and 200 along a, with a harmonic mean of 110. Their density-of-states mass, with all bands and valleys, is 27.6 mₑ. At the edge's own wavevector, the next band of its spin lies 1.83 eV lower. Among the states within 0.1 eV of the edge, that vertical distance falls to about 1.51 eV.", "The gap of these bands, 0.72 eV, is well under HSE06's, 1.99, so their edges may be other states than the real ones, or have other shapes.", "The magnetic cell is twice as large as the crystal's primitive cell. That folds the bands, so the next band can be the same one, brought from another wavevector.", "The remaining notes are on the crystal's structure and ground state.", "The crystal's relaxation began in space group C2/m with 6 atoms in the primitive cell, and ended within 0.03 Å of the higher symmetry of space group Immm.", "The ground state's moments on protactinium are the spins alone, without the orbital moments that spin–orbit coupling brings. The real moments on protactinium, and their order, may be quite different, or they may vanish."], "on_the_method": {"known_error": "We have no test on magnets or on bands as narrow as its electrons' and holes', whose masses depend strongly on the functional, and whose real carriers often hop as small polarons."}}, "run_times": {"this_property": ["r²SCAN+rVV10 single point with band energies, 6 runs (12 atoms, 180 k-points, spin-polarised): from 16 s (bands at 1 k-point) to 63 s (bands at 320 k-points) on 16 vCPUs, summing to 3.9 min.", "BoltzTraP2, band interpolation and Boltzmann transport (12 atoms, 12 bands, 641 irreducible k-points): 11 s on 4 vCPUs (AMD EPYC).", "Together these used 63 vCPU-minutes."]}}